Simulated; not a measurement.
{"fragment": "C", "formula": "C", "face": "NiSi(111)", "about": "Part of a network of reactions for the thermal atomic layer deposition of NiSi on itself. The slab was cut from the crystal at rev-vdW-DF2's lattice (a = 5.156, b = 3.364, c = 5.600 Å), and is 8.2 Å thick, with its lowest 57% of atoms held and Ni and Si outermost. In rev-vdW-DF2 it had the lowest surface energy, by only 1 to 3%, of 39 endings of 9 low-index faces that aren't polar, each in its smallest cell, at chemical potentials midway between those of the film's equilibria with its two neighbouring solids. In rev-vdW-DF2's tests of this slab with Cl, CO and an adatom, a finer k-mesh than the energies' moved an energy of adsorption by up to 0.01 eV (0.8%), a wider cell (where the site was the same) by 0.009 eV (0.7%), and more held layers by 0.03 eV (2.3%), where the percentages are of those energies' mean size.", "method": "Plane-wave PAW DFT. rev-vdW-DF2 made the structures and vibrations, from starts that learned potentials proposed, and r²SCAN+rVV10, optB88-vdW and RPBE are single points on those structures. optB88-vdW is close kin to rev-vdW-DF2, so their agreement shows little, and RPBE has no dispersion, so it binds large fragments too weakly. A star marks what is adsorbed. Each fragment is alone in its cell on a clean face, where a film that grows is crowded and rough. Energies are electronic, with no zero-point energy unless they say so. The slab is Ni42Si48, with its lowest 51 atoms held, in a cell of 1.16 nm² by 22.5 Å, with a dipole correction. Its k-mesh is 2×2 shifted for structures and 3×3 shifted for energies, which are extrapolated from a Gaussian smearing of 0.2 eV. Each energy had a search for lower electronic states. rev-vdW-DF2's also tested for a magnet, and the other methods have spin only where it found one. Free molecules and solids were relaxed in rev-vdW-DF2 too, in cells and meshes of their own, and each method has one cutoff for them and the slab. Atoms count as bonded within 1.22 times the sum of their covalent radii plus 0.1 Å, and hollows of different stacking aren't told apart. Wavenumbers are with the slab held still, so by the reduced mass the stretch of a bond to one of its atoms is too low, by up to about half where that atom is much the lighter.", "search": "The learned potential PET-MAD relaxed 32 starts, which were made by docking it at random sites. Another learned potential relaxed 48 more starts. DFT relaxed 2 of the proposed structures.", "known_errors": ["Against 9 binding energies of H, O and small molecules on Ru, Rh and Ir, derived from measurements, the mean absolute error was 0.33 eV (29% of the mean size) in rev-vdW-DF2, 0.49 (43%) in r²SCAN+rVV10, 0.33 (29%) in optB88-vdW and 0.29 (25%) in RPBE. In rev-vdW-DF2, all of them were too strong. RPBE's error is mostly that of NH₃ and two alkanes, which it binds too weakly or not at all. In rev-vdW-DF2, 7 differences between them of over 0.2 eV (0.61 on average) were 25% off, and 100% had the right sign. So rev-vdW-DF2 missed our pass mark (0.2 eV and 25%, with differences under 50% off and 85% right in sign). Trends between faces are barely tested. No measured case had a halogen, a precursor or a large ligand, or was on Mo or a compound.", "A random 75 early fragments were searched again, about three times as hard and from another seed. In rev-vdW-DF2 that found a state over 0.1 eV lower (3% of a mean formation energy) in 6 of them, by at most 0.8 eV. The larger ones among them had had about 50 to 65 starts on PET-MAD, where later ones have 112."], "formation_energy_eV": {"reaction": "CH4(g) → C* + 2 H2(g)", "rev-vdW-DF2": 1.96, "r²SCAN+rVV10": 1.93, "optB88-vdW": 1.96, "RPBE": 2.26, "range": "0.33 eV, 16% of their mean size (0.03 eV without RPBE)", "signs": "agree"}, "in_rev-vdW-DF2": {"bonded": "C to 1 Ni and 3 Si", "bonds_to_the_slab_Å": {"C1–Si(s)": [1.85, 1.85, 1.89], "C1–Ni(s)": [2.14]}, "bader_charge_e": -2.21, "work_function_eV": {"clean": 4.92, "with_it": 4.84}, "d_band_centre_of_the_bonded_atoms_when_clean_eV": -2.21, "largest_move_of_a_slab_atom_Å": 0.6, "wavenumbers_cm-1": "429 611 709", "poses_and_their_eV_above_it_on_the_structures_mesh": [["C to 1 Ni and 3 Si", 0.0], ["C to 2 Ni and 3 Si", 0.28]], "structure_Å": "C1 0.00 0.00 0.30; Ni(s) 0.25 0.24 -1.82; Si(s) -1.68 0.55 -0.24; Si(s) 0.42 -1.70 -0.33; Si(s) 1.57 0.97 -0.10"}, "doubts": ["Some of these results are doubtful; see the notes after them."], "notes_on_the_results": {"doubts": ["It moves distant atoms of the slab by up to 0.46 Å, so its energy may include a change of the face itself."]}, "run_times": ["a search for a fragment's poses with the learned potential PET-MAD (91 atoms): 93 s on 16 vCPUs (AMD EPYC).", "relaxations with a learned potential, and not DFT (91 atoms): 2 s on one shared H100.", "rev-vdW-DF2 relaxation of a slab, 3 runs (90 to 91 atoms): 40 to 83 s each on 16 vCPUs (AMD EPYC).", "rev-vdW-DF2 single point on a slab, with a search for lower electronic states, 3 runs (90 to 91 atoms): 17 to 350 s each on 16 vCPUs (AMD EPYC).", "r²SCAN+rVV10 single point on a slab, with a search for lower electronic states, 2 runs (90 to 91 atoms): 106 to 202 s each on 16 vCPUs (AMD EPYC).", "optB88-vdW single point on a slab, with a search for lower electronic states, 2 runs (90 to 91 atoms): 37 to 46 s each on 16 vCPUs (AMD EPYC).", "RPBE single point on a slab, with a search for lower electronic states, 2 runs (90 to 91 atoms): 27 to 54 s each on 16 vCPUs (AMD EPYC).", "rev-vdW-DF2 force constants of an adsorbate by finite differences in the DFT code (91 atoms): 108 s on 16 vCPUs (AMD EPYC)."]}